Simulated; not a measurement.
{"formula": "TaCoPd2", "space_group": "Amm2", "property": "plasma frequency and Fermi velocity", "method": {"name": "r²SCAN", "program": "The DFT code and BoltzTraP2 26.3.1", "known_error": "In our tests on 28 metals, its plasma frequencies missed the measured ones by 13% in the median and were mostly too high, most of all in the magnets Fe and FeSn, at 1.7 and 2.6 times the measured."}, "notes": ["BoltzTraP2 interpolated the bands from 1785 irreducible k-points. The sums over the Fermi surface are at 300 K, without spin–orbit coupling, averaged over magnetic domains. The plasma frequency is Drude's, unscreened. All electrons are taken to have one mean free path λ, which isn't calculated. Correlations that make electrons heavier are left out.", "These are the figures of the magnetic order that is given, and can change much with that order.", "The remaining notes are on the crystal's structure and ground state.", "r²SCAN puts the magnetic metals Cr, Fe and Co too low in energy beside many of their compounds, so one that has been made can seem unstable, most of all where that element is among its competing phases.", "r²SCAN can give a metal moments that are too large, or that the real one lacks, and can choose the wrong order."], "structure": {"cell": {"a": 4.45, "b": 5.451, "c": 9.444}, "sites": [["Ta", "2a", 0, 0, 0], ["Ta", "2b", 0.5, 0, 0.3297], ["Co", "4d", 0, 0.2528, 0.2479], ["Pd", "2a", 0, 0, 0.4963], ["Pd", "2b", 0.5, 0, 0.8309], ["Pd", "4e", 0.5, 0.2509, 0.5869]], "relaxed_in": "r²SCAN", "starting_structure": "a guess, made by putting other elements into another crystal's structure, and relaxing or resizing it with learned potentials"}, "values": {"plasma_frequency_eV": 1.95, "rms_fermi_velocity_1e5_m_per_s": 2.1, "resistivity_times_mean_free_path_1e-16_ohm_m2": 30.9, "lowest_plasma_frequency_eV": 1.54, "highest_plasma_frequency_eV": 2.35, "resistivity_times_mean_free_path_along_best_axis_1e-16_ohm_m2": 20.3, "resistivity_times_mean_free_path_along_worst_axis_1e-16_ohm_m2": 50.1}, "ground_state": {"method": "r²SCAN", "program": "dft", "energy_above_hull_meV_per_atom": 108, "magnetic_order": "antiferromagnetic"}, "notes_on_the_results": {"notes": ["The plasma frequency is 2.35 eV along a, 1.88 along b and 1.54 along c, with a root mean square of 1.95. On their own k-mesh, these sums have 0.47 states per eV and atom at the Fermi level.", "The resistivity times λ is 20.3 × 10⁻¹⁶ Ω m² along a, 35.7 along b and 50.1 along c, with a harmonic mean of 30.9."]}, "run_times": {"this_property": ["r²SCAN single point with band energies, 12 runs (16 atoms, 384 k-points, spin-polarised): from 42 s (bands at 99 k-points) to 4.2 min (bands at 357 k-points) on 16 vCPUs, summing to 30 min.", "BoltzTraP2, band interpolation and Boltzmann transport, 4 runs (16 atoms, 20 bands): from 3 s (99 irreducible k-points) to 21 s (1,785 irreducible k-points) on 4 vCPUs (AMD EPYC), summing to 34 s.", "Together these used 8.0 vCPU-hours."]}}